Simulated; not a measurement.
{"title": "Diffusion of O through Ni₂Al₃, as an interstitial", "series": ["Light impurities in Ni₂Al₃, between the sites", "O in intermetallic compounds, between the sites"], "method": "Plane-wave PAW DFT in VASP 6.6.1, in a neutral periodic cell of the ideal crystal, of fixed size, with no spin–orbit coupling. The supercells have no spin, though PBEsol tested the guest's main structures for a moment. The learned potentials PET-MAD-S 1.6 and PET-OMAD-S 1.0 proposed structures and shaped the optimiser's steps, and give none of the values. r²SCAN relaxed them with quicker settings: a coarse 2×2×2 k-mesh, a smearing of 0.2 eV, a cutoff of 400 eV, and softer PAW datasets, some with fewer semicore shells. Those also gave the guest's force constants, by central differences with the host held still. Its final energies are single points at 500 eV, with the recommended or harder datasets, on a 5×5×5 mesh in the coarse mesh's density (Harris's energy), extrapolated from a smearing of 0.1 eV to none. For those each structure was given any symmetry that it had within 0.1 Å, and stretched to those datasets' lattice, which was relaxed at 800 eV. r²SCAN+rVV10, PBEsol and RPBE gave single points at those structures on the coarse mesh, stretched to each one's own lattice (for r²SCAN+rVV10 only to first order, by the pressure), and take r²SCAN's correction for the mesh and its force constants. Each relaxed its own gases and elements.", "search": "Between them the potentials found 29 forms and tried 184 paths. r²SCAN's runs on those that could matter numbered 74 for single points, 6 for relaxations and 9 for searches for saddles. Each new saddle that converged was followed down to its ends. Twenty random cases were searched again, harder and from another seed but with the same potentials. They gave no path that was over 0.02 eV (1%) lower. The guest may push out a host atom that stays near, but the crystal has no other defect. In a real film, grain boundaries are often much faster than the lattice.", "definitions": "A migration barrier is the highest saddle of the lowest path found on which the guest can travel without end in those directions, over its lowest form. Directions are on the conventional cell's three axes. The diffusivity is a lone interstitial's, from harmonic transition-state theory for each hop found, summed over the crystal's network of them. It counts only the guest's own vibrations, and leaves out the host's, tunnelling, recrossing, expansion, melting and changes of phase. The theory fails where a barrier is under a few kT, and an error of 0.1 eV is 0.75 decades at 400 °C. The activation energy and D₀ are those of the tangent to ln D against 1/kT. The permeability is the interstitials' steady flux times a film's thickness, with 1 bar of each named gas on one side and no guest on the other. It assumes a dilute solution, surfaces in equilibrium with the gases, and that no compound of the guest forms, so under a reactive gas it's only a coefficient, to be scaled down to the guest's real activity. A relaxation volume is the defect's swelling of the crystal at a fixed shape: the rise in the cell's pressure times its volume, over the bulk modulus for an even scaling of the perfect crystal. A free crystal's can differ much where the crystal is anisotropic or its atoms shift under pressure, and a small one even in sign. The strain energy is roughly what the even swelling would release, and hasn't been taken off.", "known_errors": "The main method was set against measurements of B, C, N or O in compounds: 1 of its activation energies was off by 8% (0.17 eV too high). That had too few cases for a verdict. Any other quantity here is unchecked. In tests, a still finer mesh moved barriers by up to 0.04 eV (3%) in eight cases, harder datasets at 600 eV by up to 0.01 eV (1%) in six, and a self-consistent density by as much in five. The fine mesh's own correction can be 0.2 eV (about 10%), so the path that the coarse one chose may not be quite the lowest. The cell's size wasn't tested. Relaxation volumes come from the coarse mesh, and were up to 12% off for five interstitials, and probably about 20% for copper's vacancy, though one doubtful test gave 50%. A hop that seemed to lie well under the highest had only one single point, which can miss its top.", "host": {"name": "Ni₂Al₃", "structure": "Ni₂Al₃ type", "space_group": "P-3m1 (164)", "r²SCAN lattice constants, Å": [4.002, 4.001, 4.866], "r²SCAN bulk modulus, under a uniform stretch with no relaxation, GPa": 145, "supercell": "90 sites, about 12 Å or more from their images", "formation energy, eV per atom": {"r²SCAN": -0.65, "r²SCAN+rVV10": -0.64, "PBEsol": -0.62, "RPBE": -0.6}, "r²SCAN mean Bader charges, e": {"Ni": -2.64, "Al": 1.76}}, "traps": "In r²SCAN, the Al vacancy binds this guest by 0.77 eV. That vacancy isn't a plain one: with the guest a host atom takes another element's site. In r²SCAN, the Ni vacancy binds this guest by 1.11 eV. Such traps lower the effective diffusivity, but not the steady permeation by interstitials.", "values": {"migration barrier within the (0 0 1) plane, eV": {"static": {"r²SCAN": 0.88, "r²SCAN+rVV10": 0.91, "PBEsol": 0.84, "RPBE": 0.76}, "with zero-point energies": {"r²SCAN": 0.87, "r²SCAN+rVV10": 0.91, "PBEsol": 0.84, "RPBE": 0.75}}, "migration barrier in all three dimensions, eV": {"static": {"r²SCAN": 3.35, "r²SCAN+rVV10": 3.41, "PBEsol": 3.21, "RPBE": 3.06}, "with zero-point energies": {"r²SCAN": 3.36, "r²SCAN+rVV10": 3.42, "PBEsol": 3.22, "RPBE": 3.07}}, "agreement": "r²SCAN, r²SCAN+rVV10, PBEsol and RPBE put the lowest static barrier from 0.76 to 0.91 eV, a spread of 17% of r²SCAN's value.", "diffusivity in the fastest direction": {"direction, in r²SCAN at 400 °C": "within the (0 0 1) plane", "log₁₀ D, with D in m²/s": {"100 °C": {"r²SCAN": -19.4, "r²SCAN+rVV10": -19.9, "PBEsol": -18.9, "RPBE": -17.8}, "400 °C": {"r²SCAN": -14.1, "r²SCAN+rVV10": -14.4, "PBEsol": -13.8, "RPBE": -13.2}, "800 °C": {"r²SCAN": -11.7, "r²SCAN+rVV10": -11.8, "PBEsol": -11.5, "RPBE": -11.1}}, "activation energy at 400 °C, eV": {"r²SCAN": 0.88, "r²SCAN+rVV10": 0.92, "PBEsol": 0.84, "RPBE": 0.76}, "log₁₀ D₀ at 400 °C, with D₀ in m²/s": {"r²SCAN": -7.5, "r²SCAN+rVV10": -7.5, "PBEsol": -7.5, "RPBE": -7.5}}, "diffusivity in the slowest direction": {"direction, in r²SCAN at 400 °C": "along [0 0 1]", "log₁₀ D, with D in m²/s": {"100 °C": {"r²SCAN": -51.7, "r²SCAN+rVV10": -52.5, "PBEsol": -49.8, "RPBE": -47.8}, "400 °C": {"r²SCAN": -31.5, "r²SCAN+rVV10": -31.9, "PBEsol": -30.4, "RPBE": -29.3}, "800 °C": {"r²SCAN": -22.1, "r²SCAN+rVV10": -22.4, "PBEsol": -21.4, "RPBE": -20.7}}, "activation energy at 400 °C, eV": {"r²SCAN": 3.36, "r²SCAN+rVV10": 3.42, "PBEsol": 3.22, "RPBE": 3.07}, "log₁₀ D₀ at 400 °C, with D₀ in m²/s": {"r²SCAN": -6.3, "r²SCAN+rVV10": -6.3, "PBEsol": -6.3, "RPBE": -6.3}}, "log₁₀ of the permeability in the fastest direction, in atoms m⁻¹ s⁻¹": {"under O₂": {"100 °C": {"r²SCAN": 40.0, "r²SCAN+rVV10": 41.2, "PBEsol": 39.7, "RPBE": 34.6}, "400 °C": {"r²SCAN": 29.9, "r²SCAN+rVV10": 30.5, "PBEsol": 29.7, "RPBE": 26.9}, "800 °C": {"r²SCAN": 25.2, "r²SCAN+rVV10": 25.7, "PBEsol": 25.1, "RPBE": 23.4}}, "under H₂O and H₂": {"100 °C": {"r²SCAN": 11.7, "r²SCAN+rVV10": 12.9, "PBEsol": 9.3, "RPBE": 7.8}, "400 °C": {"r²SCAN": 15.3, "r²SCAN+rVV10": 16.0, "PBEsol": 14.0, "RPBE": 13.2}, "800 °C": {"r²SCAN": 17.2, "r²SCAN+rVV10": 17.6, "PBEsol": 16.4, "RPBE": 15.8}}}}, "the lowest form, in r²SCAN": {"form": "The guest lies 1.33 Å from the nearest site, which is one of Ni. Site with no atom of its own within 0.7 Å: Ni (1.3 Å from the guest). An atom of Ni (3.2 Å from the guest) lies off the sites, or shares one.", "guest's nearest atoms' distances, Å": {"Al": [1.83, 1.91, 1.98, 2.01]}, "guest's Bader charge, e": -1.8, "guest's Bader volume, Å³": 13.7, "quanta of the guest's vibrations, meV": [31, 49, 62], "relaxation volume, Å³": 1.8, "strain energy of the fixed cell, eV": 0.0, "atoms around the guest (x y z from it, Å)": "Al -0.83 -0.35 1.60; Al 1.19 -1.49 0.08; Al 1.01 0.68 -1.56; Al -0.81 1.84 0.05; Ni 1.19 -1.58 -2.41; Ni 1.13 -1.54 2.54; Ni -2.95 0.81 0.88; Ni -0.87 1.99 -2.39; Ni 3.13 -0.38 -0.94; Ni -0.93 1.93 2.51; Al -0.87 -2.67 -1.77; Al -2.97 -1.58 0.05; Al -2.81 0.74 -1.70; Ni 1.10 3.06 -0.93; Al -0.85 -0.36 -3.29"}, "the highest saddle for travel within the (0 0 1) plane, in r²SCAN": {"on a hop in which": "the guest moves 1.19 Å", "form": "The guest lies 1.55 Å from the nearest site, which is one of Al.", "guest's nearest atoms' distances, Å": {"Al": [1.75, 1.78], "Ni": [1.93]}, "guest's Bader charge, e": -1.57, "guest's Bader volume, Å³": 12.2, "quanta of the guest's vibrations across the path, meV": [46, 84], "relaxation volume, Å³": 8.1, "strain energy of the fixed cell, eV": 0.02, "atoms around the guest (x y z from it, Å)": "Al -0.70 -1.11 -1.16; Al 1.71 0.30 0.40; Ni -0.55 -1.11 1.48; Al -0.50 1.30 2.11; Ni 1.55 0.18 -2.12; Al -2.64 0.18 0.39; Al 1.52 2.53 -1.07; Al -0.52 1.30 -2.81; Ni 1.51 0.16 2.84; Ni 1.52 2.48 1.41; Ni -2.55 0.13 -2.06; Al 1.51 -2.17 2.15; Al -0.53 -3.39 0.40"}, "the highest saddle for travel in all three dimensions, in r²SCAN": {"on a hop in which": "the guest moves 2.33 Å", "form": "The guest lies 1.37 Å from the nearest site, which is one of Al.", "guest's nearest atoms' distances, Å": {"Al": [1.71, 2.1, 2.1], "Ni": [1.87, 1.87]}, "guest's Bader charge, e": -1.58, "guest's Bader volume, Å³": 10.6, "quanta of the guest's vibrations across the path, meV": [72, 82], "relaxation volume, Å³": 14.4, "strain energy of the fixed cell, eV": 0.08, "atoms around the guest (x y z from it, Å)": "Al 1.71 0.00 0.00; Ni -0.76 -1.46 0.90; Ni -0.76 1.46 -0.90; Al -0.64 1.15 1.64; Al -0.64 -1.15 -1.64; Al -2.71 0.00 0.00; Ni 1.40 2.37 0.70; Ni 1.40 -2.37 -0.70; Al 1.38 -2.38 1.75; Al 1.38 2.38 -1.75; Al -0.66 -1.21 3.20; Al -0.66 1.21 -3.20"}, "path": {"about": "These hops can be repeated without end, with any steps between forms that differ by under 0.35 Å, which are taken to have no barrier and aren't listed. Energies here are r²SCAN's with the quicker settings, which can be 0.1 eV or more off, over form A, which is the lowest. A form with no energy wasn't fully relaxed in DFT, and its shape may be a learned potential's. A is in none of these hops, so the barrier includes their forms' height over it, and reaching them from A may cost more.", "forms": {"A": {"energy, eV": 0.0, "form": "The guest lies 1.33 Å from the nearest site, which is one of Ni. Site with no atom of its own within 0.7 Å: Ni (1.3 Å from the guest). An atom of Ni (3.2 Å from the guest) lies off the sites, or shares one.", "guest's nearest atoms' distances, Å": {"Al": [1.83, 1.91, 1.98, 2.01]}}, "B": {"energy, eV": 0.77, "form": "The guest lies 1.65 Å from the nearest site, which is one of Ni.", "guest's nearest atoms' distances, Å": {"Al": [1.84, 2.01, 2.01, 2.11], "Ni": [1.91]}}, "C": {"energy, eV": 0.78, "form": "The guest lies 1.37 Å from the nearest site, which is one of Al.", "guest's nearest atoms' distances, Å": {"Al": [1.73, 1.73], "Ni": [2.09, 2.09]}}}, "hops": [{"from": "B", "to": "C", "in which": "the guest moves 1.19 Å", "top, eV": 0.9}, {"from": "C", "to": "B", "in which": "the guest moves 1.19 Å", "top, eV": 0.9}]}, "run_times": ["a perfect crystal, relaxed in r²SCAN in VASP, 4 runs (1 to 5 atoms): 50 to 690 s each on 32 vCPUs (AMD EPYC).", "a perfect crystal, relaxed in PBEsol in VASP, 3 runs (1 to 5 atoms): 27 to 239 s each on 32 vCPUs (AMD EPYC, Intel Xeon).", "a perfect crystal, relaxed in RPBE in VASP, 3 runs (1 to 5 atoms): 27 to 380 s each on 32 vCPUs (AMD EPYC).", "a perfect crystal, relaxed in r²SCAN+rVV10 in VASP, 3 runs (1 to 5 atoms): 52 to 560 s each on 32 vCPUs (AMD EPYC, Intel Xeon).", "a reference gas, relaxed in r²SCAN in VASP, with its vibrations, 3 runs (2 to 3 atoms): 197 to 478 s each on 16 vCPUs (AMD EPYC).", "a reference gas, relaxed in PBEsol in VASP, with its vibrations, 3 runs (2 to 3 atoms): 195 to 297 s each on 16 vCPUs (AMD EPYC, Intel Xeon).", "a reference gas, relaxed in RPBE in VASP, with its vibrations, 3 runs (2 to 3 atoms): 90 to 297 s each on 16 vCPUs (AMD EPYC, Intel Xeon).", "a reference gas, relaxed in r²SCAN+rVV10 in VASP, with its vibrations, 3 runs (2 to 3 atoms): 550 to 1,077 s each on 16 vCPUs (AMD EPYC).", "single points in r²SCAN and r²SCAN+rVV10 in VASP, with Bader charges by critic2, and r²SCAN's levels on the fine mesh, 7 runs (90 to 91 atoms): 1,713 to 4,016 s each on 32 vCPUs (AMD EPYC, Intel Xeon).", "a PBEsol single point in VASP, on the coarse mesh, 7 runs (90 to 91 atoms): 316 to 518 s each on 16 vCPUs (AMD EPYC, Intel Xeon).", "a RPBE single point in VASP, on the coarse mesh, 7 runs (90 to 91 atoms): 296 to 674 s each on 16 vCPUs (AMD EPYC, Intel Xeon).", "a search for forms and paths with the learned potential PET-MAD-S 1.6, which only proposes structures (91 atoms): 3,580 s on 8 vCPUs (AMD EPYC).", "a search for forms and paths with the learned potential PET-OMAD-S 1.0, which only proposes structures (91 atoms): 1,053 s on 8 vCPUs (AMD EPYC).", "the choice of the next runs, with any further paths from the learned potential PET-MAD-S 1.6, 15 runs: 3 to 614 s each on 4 vCPUs (AMD EPYC, Intel Xeon).", "a r²SCAN single point in VASP, to screen a proposed structure, 74 runs (91 atoms): 319 to 1,236 s each on 16 vCPUs (AMD EPYC, Intel Xeon).", "a r²SCAN relaxation in VASP, with the guest's force constants, 6 runs (91 atoms): 1,046 to 3,822 s each on 32 vCPUs (AMD EPYC, Intel Xeon).", "a r²SCAN search for a saddle in VASP, with the guest's force constants and a descent to its ends, 8 runs (91 atoms): 1,517 to 4,770 s each on 32 vCPUs (AMD EPYC, Intel Xeon).", "a r²SCAN search for a saddle in VASP, from an elastic band, with the guest's force constants and a descent to its ends (91 atoms): 1,634 s on 32 vCPUs (AMD EPYC).", "PBEsol single points in VASP, with and without spin, 2 runs (91 atoms): 821 to 1,178 s each on 16 vCPUs (Intel Xeon)."]}